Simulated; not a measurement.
{"formula": "KGaUBr6", "space_group": "P-31c", "property": "effective masses", "method": {"name": "r²SCAN+U without spin–orbit coupling or phonons, as the bare bands' conductivity masses, averaged over each edge's carriers at 300 K", "program": "The DFT code and BoltzTraP2 26.3.1"}, "notes": ["A carrier's mass is the harmonic mean over directions.", "The distance to the next band is the least at one k-point, among the states within 0.1 eV of the edge.", "A density-of-states mass is that of one band with both spins which would hold as many carriers.", "The moments are held in their order, which a real crystal may have lost at 300 K. Another order, even of nearly the same energy, can halve or double a heavy mass.", "Values are capped at 50 mₑ. A heavier mass is only rough, and the interpolation's noise can make it far too light.", "These masses can depend strongly on the U, and with the same U two codes differed by a quarter in one of our tests. Real carriers in such a crystal may hop as small polarons, which are left out.", "In reality an actinide's 5f bands are much changed by spin–orbit coupling and by correlation, which are left out, so the figures for any edge that is made of them are only a rough guide.", "Coordinates of k are in the reciprocal axes of the conventional cell.", "The remaining notes are on the crystal's structure and ground state.", "The ground state's moments on uranium are the spins alone, without the orbital moments that spin–orbit coupling brings. The real moments on uranium, and their order, may be quite different, or they may vanish.", "In our tests on UO₂, CeO₂ and CeF₃, the gap in r²SCAN+U was about 1 to 3 eV too narrow (against the measured gaps in Chen and Kaltsoyannis, J. Phys. Chem. C 126, 11426, 2022; Lukens et al., Chemical Science, 2023; and Itoh et al., Journal of Luminescence, 2009).", "With spin–orbit coupling a gap in r²SCAN+U is usually too narrow, so it needn't be nearer the real one than the gap without.", "r²SCAN+U can choose the wrong magnetic order, or give one to a crystal that really has none."], "caution": "Some of these results are doubtful; see the notes after them.", "structure": {"cell": {"a": 7.708, "c": 13.552}, "sites": [["K", "2b", 0, 0, 0], ["Ga", "2c", "1/3", "2/3", 0.25], ["U", "2d", "2/3", "1/3", 0.25], ["Br", "12i", 0.0294, 0.378, 0.6312]], "relaxed_in": "r²SCAN+U (U = 1 eV on uranium)", "starting_structure": "a calculated one from the Alexandria database"}, "values": {"electron_mass_mₑ": "over 50", "electron_masses_by_direction_mₑ": {"in the ab plane": "over 50", "along c": "over 50"}, "electron_density_of_states_mass_mₑ": 16, "effective_density_of_conduction_states_at_300_K_per_cm3": 1.6e+21, "conduction_bottom_at": "near k = (0.35, 0.3, 0.08)", "distance_to_the_next_conduction_band_of_its_spin_eV": 0.0, "distance_to_the_conduction_bottom_of_the_other_spin_eV": 0.98, "hole_mass_mₑ": 5.3, "hole_masses_by_direction_mₑ": {"in the ab plane": 3.6, "along c": "over 50"}, "hole_density_of_states_mass_mₑ": 4.8, "effective_density_of_valence_states_at_300_K_per_cm3": 2.7e+20, "valence_top_at": "Γ", "distance_to_the_next_valence_band_of_its_spin_eV": 0.0, "distance_to_the_valence_top_of_the_other_spin_eV": 0.25}, "ground_state": {"method": "r²SCAN+U", "program": "dft", "energy_above_hull_meV_per_atom": 102, "magnetic_order": "ferromagnetic", "kind_of_order_is_decided_in_this_method": false}, "notes_on_the_results": {"notes": ["Electrons, whose edge lies at a point near k = (0.35, 0.3, 0.08): 82 mₑ in the ab plane and 100 along c, with a harmonic mean of 87. Their density-of-states mass, that of one band with both spins which would hold as many carriers as all their valleys do, is 16.2 mₑ. At the edge's own wavevector, the next band of its spin lies 0.04 eV higher. Among the states within 0.1 eV of the edge, that vertical distance falls to zero. The other spin's edge lies about 0.98 eV higher.", "Holes, whose edge lies at Γ: 3.60 mₑ in the ab plane and 87 along c, with a harmonic mean of 5.28. Their density-of-states mass, that of one band with both spins which would hold as many carriers as all their valleys do, is 4.83 mₑ. At the edge's own wavevector, the next band of its spin lies 0.03 eV lower. Among the states within 0.1 eV of the edge, that vertical distance falls to zero. The other spin's edge lies about 0.25 eV lower.", "The gap of these bands, 1.46 eV, is well under HSE06's, 2.60, so their edges may be other states than the real ones, or have other shapes.", "The remaining notes are on the crystal's structure and ground state.", "The magnetic order is undecided, since the lowest states are too close to rank with confidence. The spins lie 7.7 Å or more apart and hardly couple, so they would be paramagnetic at all but the lowest temperatures."], "on_the_method": {"known_error": "We have no test on magnets or on bands as narrow as its electrons' and holes', whose masses depend strongly on the functional and the U, and whose real carriers often hop as small polarons."}}, "run_times": {"this_property": ["r²SCAN+U single point with band energies, 6 runs (18 atoms, 75 k-points, spin-polarised): from 36 s (bands at 1 k-point) to 4.0 min (bands at 320 k-points) on 16 vCPUs (Intel Xeon), summing to 12 min.", "BoltzTraP2, band interpolation and Boltzmann transport (18 atoms, 12 bands, 176 irreducible k-points): 5 s on 4 vCPUs (Intel Xeon).", "Together these used 3.1 vCPU-hours."]}}